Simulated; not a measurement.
{"formula": "C7H8OS2", "space_group": "Pca2_1", "property": "Bader charges", "method": {"name": "r²SCAN+rVV10, with Bader's analysis of the density", "program": "our DFT code", "known_error": "In our tests on over 100 crystals, our DFT code's and VASP's mean charges of an element differed by 0.01 e in the median, and by about 0.3 e at most, in perchlorates, where our DFT code's match a calculation with all the electrons."}, "notes": ["Sites are numbered by element in the order of the structure's list, and are given only where an element's atoms differ by 0.05 e or more.", "A Bader charge is not an oxidation state: in a salt it's usually smaller, and in an alloy it also counts how the atoms share the space.", "Our own script averages the atoms' charges, and gives any maximum of the density on a bond between two like atoms of a non-metal or metalloid to those atoms.", "The remaining notes are on the crystal's structure and ground state.", "In a crystal of molecules, the gap in r²SCAN+rVV10 was typically 35 to 45% narrower than by G₀W₀ in our tests."], "structure": {"cell": {"a": 10.803, "b": 6.407, "c": 10.273}, "sites": [["C", "4a", 0.0429, 0.2182, 0], ["C", "4a", 0.0633, 0.2375, 0.1465], ["C", "4a", 0.1062, 0.3824, 0.9209], ["C", "4a", 0.1864, 0.1426, 0.1839], ["C", "4a", 0.185, 0.363, 0.5264], ["C", "4a", 0.1983, 0.2327, 0.6283], ["C", "4a", 0.224, 0.4454, 0.9367], ["H", "4a", -0.0104, 0.1559, 0.1987], ["H", "4a", 0.0558, 0.7849, 0.4773], ["H", "4a", 0.0516, 0.452, 0.8438], ["H", "4a", 0.0611, 0.4022, 0.1746], ["H", "4a", 0.0902, 0.4097, 0.5062], ["H", "4a", 0.1138, 0.187, 0.6779], ["H", "4a", 0.1953, 0.1276, 0.2898], ["H", "4a", 0.2588, 0.5626, 0.8693], ["O", "4a", 0.0949, 0.7551, 0.2161], ["S", "4a", 0.1012, 0.9568, 0.9513], ["S", "4a", 0.1845, 0.867, 0.1308]], "relaxed_in": "r²SCAN+rVV10", "starting_structure": "a measured one from the Crystallography Open Database"}, "values": {"mean_charges_e": {"C": -0.05, "H": 0.07, "O": -1.31, "S": 0.56}, "charges_of_unlike_sites_e": {"C1": -0.05, "C2": 0.01, "C3": -0.06, "C4": -0.1, "C5": -0.04, "C6": -0.08, "C7": -0.05, "H1": 0.04, "H2": 0.07, "H3": 0.07, "H4": 0.09, "H5": 0.05, "H6": 0.09, "H7": 0.09, "H8": 0.06, "S1": -0.12, "S2": 1.24}, "mean_basin_volumes_Å3": {"C": 9.6, "H": 6.1, "O": 17.6, "S": 21.9}}, "ground_state": {"method": "r²SCAN+rVV10", "program": "our DFT code", "energy_above_hull_meV_per_atom": 221, "magnetic_order": "none"}, "notes_on_the_results": {"notes": ["The remaining notes are on the crystal's structure and ground state.", "Its volume ends 6% smaller than in the measured structure from which it began. The calculation leaves out thermal and zero-point expansion."]}, "run_times": {"this_property": ["Our DFT code, r²SCAN+rVV10 single point with Bader charges (72 atoms, 54 k-points): 40 s on 16 vCPUs (Intel Xeon)."]}}